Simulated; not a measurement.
{"formula": "HgUCl5", "space_group": "Imma", "property": "altermagnetism and spin splitting", "method": {"name": "r²SCAN+rVV10", "program": "dft", "known_error": "Its classing of a given order agreed with a second analysis for all 137 antiferromagnets in our tests, so it is as sure as the calculated order and structure."}, "notes": ["These values belong to the calculated collinear order, which may well not be the real one, and another order would have others.", "In the calculated order, spins are opposed in all of the U–U pairs at 5.04 Å and in none at 6.94 Å. The real crystal's pattern can be another.", "The values leave out spin–orbit coupling.", "The remaining notes are on the crystal's structure and ground state.", "A partly filled 5f shell has several states in r²SCAN, and a calculation can end in one that is up to 0.1 eV per atom above the lowest, with another gap and another ranking of the magnetic orders. In our tests against measurement, r²SCAN bound uranium's fluorides and chlorides too strongly, by 0.06 to 0.24 eV per atom, and most at its highest valences.", "The moments on uranium are the spins alone, without the orbital moment, which opposes the spin and is usually as large or larger. The real moments on uranium, and their order, may be quite different, or they may vanish.", "r²SCAN puts the filled 5f levels of uranium too high and the empty ones too low, so the real gap may be much wider than r²SCAN's, as it was by 1.5 to 2 eV in our tests of three dioxides.", "With spin–orbit coupling a gap in r²SCAN+rVV10 is usually too narrow, so it needn't be nearer the real one than the gap without.", "r²SCAN+rVV10 can choose the wrong magnetic order, or give one to a crystal that really has none."], "caution": "The crystal's structure or ground state is in some doubt; see the notes after the results.", "structure": {"cell": {"a": 9.76, "b": 10.078, "c": 9.879}, "sites": [["Hg", "4e", 0, 0.25, 0.4528], ["U", "4a", 0, 0, 0], ["Cl", "4e", 0, 0.25, 0.0964], ["Cl", "8f", 0.2537, 0, 0], ["Cl", "8h", 0, 0.0735, 0.7612]], "relaxed_in": "r²SCAN+rVV10", "starting_structure": "a calculated one from the Alexandria database"}, "values": {"is_altermagnet": false, "largest_spin_moment_within_a_sphere_μB": 1.13, "best_other_order_less_best_altermagnet_meV_per_magnetic_atom": -1.2}, "ground_state": {"method": "r²SCAN+rVV10", "program": "dft", "energy_above_hull_meV_per_atom": 193, "magnetic_order": "antiferromagnetic", "kind_of_order_is_decided_in_this_method": false}, "notes_on_the_results": {"notes": ["It isn't an altermagnet, since a translation takes one spin's atoms to the other's, which makes the two spins' bands the same at every k-point. Of the orders that were searched, the best altermagnet lies 1.2 meV per U higher. That compares the best order of each sort on the structure and k-points of the search's rougher runs, and so leaves out what each gains by relaxing.", "The remaining notes are on the crystal's structure and ground state.", "The crystal's relaxation began in space group C2/c with 14 atoms in the primitive cell, and ended within 0.03 Å of the higher symmetry of space group Imma.", "The crystal's strongest bonds, judged by their lengths, formed chains before its relaxation, and now form a three-dimensional network.", "The magnetic order is undecided, since the lowest states are too close to rank with confidence.", "The gap depends on the order: in r²SCAN+rVV10 and on the same k-points, another state, with a net moment of 1.0 μB per formula unit, has a gap that is 0.20 eV narrower.", "The ground state's band edges weren't searched for again with spin–orbit coupling, so its gap with that may be too wide."]}}